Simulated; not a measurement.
{"formula": "LaCu3Cr4O12", "space_group": "Im-3", "property": "relaxed structure and formation energy", "method": {"name": "r²SCAN+U (U = 3 eV on Cu and 1 eV on Cr)", "program": "dft", "known_error": "On oxides, oxysalts and halides of mono- and divalent Cu in our tests, each left out of the fit of its elements' energies, it missed measured formation enthalpies by 0.02 eV per atom on average. Its competing phases and elements may have used one too. Put on one zero, their energies agreed within 0.13 meV per atom in nine of ten, but about one magnetic run in fifty ended in another state."}, "notes": ["A learned potential took the relaxation's first steps, and DFT finished it. No distortion of lower symmetry was looked for, except any that an order of spins or orbitals brings, so the crystal may be unstable against one.", "The hull is built from a list of measured and predicted phases of these elements, in the same method. Most of those were relaxed by a learned potential and then loosely by DFT, which in a few left the potential's cell as it was.", "The energies of the metals with a U, and of O₂, F₂ and Cl₂, each have a shift that is fitted to measured formation enthalpies.", "The formation energy is relative to double hcp La, Cu's fitted energy, Cr's fitted energy and O₂'s fitted energy.", "Our list of phases has no other structure of this formula, so none was compared.", "Its gap is called direct or indirect in the zone of the magnetic cell, which is twice as large as the crystal's primitive cell and folds its bands.", "In our tests on oxides, the gap in r²SCAN with a U missed measured ones by 0.5 eV on average, and was about as often too wide as too narrow.", "r²SCAN+U can choose the wrong magnetic order, or give one to a crystal that really has none."], "caution": "Some of these results are doubtful; see the notes after them.", "values": {"formation_energy_eV_per_atom": -1.969, "energy_above_hull_meV_per_atom": 19, "band_gap_eV": 0.56, "gap_is_direct": false, "least_direct_gap_eV": 0.71, "density_g_per_cm3": 6.18, "volume_Å3_per_atom": 9.81, "magnetic_order": "antiferromagnetic", "kind_of_order_is_decided_in_this_method": true, "net_moment_μB_per_formula_unit": 0.0, "dimensions_of_bonding": 3, "is_polar": false, "nearest_neighbours_Å": {"Cu–O": 1.89, "Cr–O": 1.96, "La–O": 2.6}, "neighbours": {"La": "12 O at 2.60 Å [LaO₁₂ icosahedron]", "Cu": "4 O at 1.89 Å [CuO₄ square, angles 85 to 95°]", "Cr": "6 O at 1.96 Å [CrO₆ octahedron]", "O": "1 Cu at 1.89 Å, 2 Cr at 1.96 Å and 1 La at 2.60 Å"}, "shortest_distances_of_other_pairs_Å": {"La–Cr": 3.17, "Cu–Cr": 3.17, "La–Cu": 3.66, "Cu–Cu": 3.66, "Cr–Cr": 3.66}, "lowest_mixture_of_other_formulas": [{"formula": "Cr2O3", "space_group": "R-3c", "share_of_atoms": 0.35, "formation_energy_eV_per_atom": -2.375, "structure_is_from": "the Materials Project"}, {"formula": "CuO", "space_group": "C2/c", "share_of_atoms": 0.3, "formation_energy_eV_per_atom": -0.813, "structure_is_from": "the Materials Project"}, {"formula": "LaCrO4", "space_group": "P2_1/c", "share_of_atoms": 0.18, "formation_energy_eV_per_atom": -2.789, "structure_is_from": "the Materials Project"}, {"formula": "La2Cr3O12", "space_group": "Fddd", "share_of_atoms": 0.17, "formation_energy_eV_per_atom": -2.417, "structure_is_by_analogy": true}], "energy_above_that_mixture_meV_per_atom": 19}, "structure": {"cell": {"a": 7.32}, "sites": [["La", "2a", 0, 0, 0], ["Cu", "6b", 0, 0.5, 0.5], ["Cr", "8c", 0.25, 0.25, 0.25], ["O", "24g", 0, 0.174, 0.3099]], "relaxed_in": "r²SCAN+U (U = 3 eV on Cu and 1 eV on Cr)", "before_relaxation": {"source": "a calculated one from the Open Quantum Materials Database", "space_group": "Im-3", "cell": {"a": 7.337}, "sites": [["La", "2a", 0, 0, 0], ["Cu", "6b", 0, 0.5, 0.5], ["Cr", "8c", 0.25, 0.25, 0.25], ["O", "24g", 0, 0.1794, 0.3029]]}}, "notes_on_the_results": {"notes": ["The relaxed crystal is itself among the listed phases, one from OQMD.", "Occupations of the d shells' natural orbitals, out of 1 for each spin, with U = 1 eV on Cr and 3 eV on Cu: Cu, 1.00 × 2, 0.99, 0.98, 0.66 in both spins; Cr, majority 0.96, 0.92 × 2, 0.32 × 2 and minority 0.26 × 2, 0.13, 0.10 × 2.", "The electrons with a U may settle in several states, and this is the lowest that a search found in this cell."]}, "run_times": {"relaxation_and_ground_state": ["r²SCAN+U single point, 8 runs: from 6 s (20 atoms, 6×6×6 k-mesh, light settings) to 26 s (20 atoms, 8×8×8 k-mesh, spin-polarised) on 4 vCPUs, summing to 2.1 min.", "r²SCAN+U single point, 16 runs (spin-polarised): from 12 s (20 atoms, 6×6×6 k-mesh, light settings) to 45 s (40 atoms, 108 k-points, light settings) on 16 vCPUs, summing to 7.1 min.", "r²SCAN+U search for the lowest filling of the orbitals, 2 runs (spin-polarised, light settings): 36 s (40 atoms, 2×2×2 k-mesh) and 51 s (20 atoms, 3×3×3 k-mesh) on 4 vCPUs (AMD EPYC).", "r²SCAN+U relaxation (20 atoms, 5×5×5 k-mesh, spin-polarised, 5 steps): 43 s on 4 vCPUs (Intel Xeon Platinum 8488C).", "r²SCAN+U relaxation, 2 runs (spin-polarised): 8 s (20 atoms, 6×6×6 k-mesh, 2 steps) and 28 s (40 atoms, 54 k-points, 5 steps) on 16 vCPUs.", "r²SCAN+U single point with band energies, 2 runs (40 atoms, 5×5×5 k-mesh, spin-polarised): 21 s (bands at 4 k-points) and 40 s (bands at 36 k-points) on 16 vCPUs (AMD EPYC).", "Together these used 2.6 vCPU-hours."]}}